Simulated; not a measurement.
{"formula": "Mn3Sn", "space_group": "P6_3/mmc", "property": "surface energy and work function", "of": {"face": "(1 0 -1 1)", "terminations": ["2 Mn, with MnSn at 1.14 Å beneath it as cut", "2 Mn, with MnSn at 1.13 Å beneath it as cut"]}, "method": {"name": "r²SCAN on a slab", "program": "dft", "known_error": "In our r²SCAN tests on four faces of Fe and Ni, work functions were 0.25 to 1.0 eV too low, and Fe's mean surface energy matched measurement; other magnets' are untested."}, "notes": ["The slab was started in the crystal's magnetic order, and no other was tried at the face.", "The surface stress is rough: in our test on one face of a metal, it went from 0.8 to 1.9 N/m with the mesh and the thickness.", "The moments are sizes, for each element's outermost atoms, however deep those lie. Each is within a sphere whose radius is about 0.4 of its atom's shortest bond, so a change in that bond at the face changes the value by that alone.", "The cut breaks 25.6 Mn–Mn (2.80 to 2.98 Å) and 25.6 Mn–Sn (2.84 to 2.89 Å) bonds per nm², for the two new faces together.", "The slab's two sides differ, so its energy and stress are their means, and any pair of numbers is in the order of the terminations.", "The slab is bare and stoichiometric. A learned potential (PET-OMat) chose its cut and starting positions, from which r²SCAN relaxed it, with its middle held. A reconstruction may have been missed, and no other thickness was tried.", "The values leave out spin–orbit coupling.", "The remaining notes are on the crystal's structure and ground state.", "A real form can lie above another if it is made at high pressure or temperature. DFT can also misrank two forms, as r²SCAN puts rutile above anatase, and hcp Co above bcc.", "r²SCAN can give a metal moments that are too large, or that the real one lacks, and can choose the wrong order.", "r²SCAN's large moments on Mn made several metals' volumes over 5% too large in our tests."], "caution": "The crystal's structure or ground state is in some doubt; see the notes after the results.", "values": {"mean_surface_energy_J_per_m2": 1.3, "work_function_eV": [3.98, 3.81], "mean_tensile_surface_stress_averaged_over_directions_N_per_m": 0.5, "outer_atoms_move_out_from_slab_middle_A": [{"Mn": -0.12}, {"Mn": -0.11}], "moment_within_spheres_of_topmost_atoms_μB": [{"Mn": 4.12}, {"Mn": 4.0}], "their_moment_within_spheres_in_the_crystal_μB": [{"Mn": 3.84}, {"Mn": 3.78}]}, "structure": {"cell": {"a": 5.743, "c": 4.621}, "sites": [["Mn", "6h", 0.8381, 0.6762, 0.25], ["Sn", "2c", "1/3", "2/3", 0.25]], "relaxed_in": "r²SCAN", "starting_structure": "a measured one from the Crystallography Open Database", "slab": {"atoms": 64, "thickness_A": 13.5, "surface_cell": {"a": 7.35, "b": 11.0, "gamma": 74.7}}}, "ground_state": {"method": "r²SCAN", "program": "dft", "energy_above_hull_meV_per_atom": 17, "magnetic_order": "antiferromagnetic"}, "notes_on_the_results": {"notes": ["The remaining notes are on the crystal's structure and ground state.", "The crystal lies 17 meV per atom above another structure of this formula, one built by analogy with a form of Ni₃Sn, in space group Pm-3m.", "A non-collinear magnetic order, of which none was calculated, is likely to be lower.", "In its magnetic order, a distortion strains the crystal by up to 0.4% and shifts atoms by up to 0.04 Å, which is averaged out in the structure that is given."]}, "run_times": {"this_property": ["The learned potential PET-OMat, first guess at the structure, which DFT may not use (16 atoms): 10 s on 4 vCPUs (AMD EPYC).", "The learned potential PET-OMat, screening and relaxations of candidate slabs, 3 runs (at most 96 atoms): from 36 s (1 face) to 3.1 min (10 faces) on 16 vCPUs (AMD EPYC), summing to 4.5 min.", "r²SCAN relaxation in a fixed cell, 3 runs (spin-polarised, cell with vacuum): from 34 min (32 atoms, 56 k-points, 6 steps) to 5.2 h (64 atoms, 20 k-points, 5 steps) on 16 vCPUs, summing to 6.4 h.", "r²SCAN single point, 5 runs (spin-polarised): from 2.6 min (16 atoms, 900 k-points) to 28 min (48 atoms, 60 k-points, cell with vacuum) on 16 vCPUs, summing to 79 min.", "r²SCAN single point (64 atoms, 40 k-points, spin-polarised, cell with vacuum): 41 min on 32 vCPUs (AMD EPYC).", "Together these used 147 vCPU-hours.", "These runs were for 3 cuts of its faces together."]}}